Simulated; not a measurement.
{"series": "Core levels of the compounds MI3, as free molecules", "what_changes": "the central atom M", "about": "These values are gathered from the members' own records, and the series may have further members that aren't given here. A pair of members is compared in the methods that have both. The methods disagree on it if two put it in opposite orders, each by more than any stated margin, and it's otherwise too close to tell if one is within that margin. Signs are counted likewise. A percentage is null where the mean size is within the margin. Agreement between methods doesn't show that they're right.", "quantities": [{"quantity": "I 3d5/2 binding energy from the vacuum level, in eV", "methods_and_checks": ["Plane-wave PAW DFT in VASP 6.6.1, as the difference of total energies with and without a core hole, corrected on a surface for the hole's periodic images. Each functional takes the same structure, which r²SCAN+rVV10 in our DFT code relaxed, mostly from a learned potential's proposal. Each element's binding energies are tied to one measured line, so the functionals' agreement on their size shows little, and it's their changes between members that test them. The runs have a frozen core, and on our test molecules r²SCAN's 2p shifts of Al, Si, P and S were on average 6 to 7% larger than all-electron PySCF's, by up to 0.6 eV, and some metals' were off by as large a share or more. A small shift whose initial- and final-state parts nearly cancel can be off by a larger one. A member with unlike atoms of an element gives the sort that its note names. Unless the quantity names an element, that atom can be of another element from one member to the next, as the one that binds comes first. Outside metals each face has its own zero, its vacuum level, so a change of binding energy between faces includes that of their potentials, and spectra wouldn't show it as it stands. Members can differ in their site and coverage, and their own records have the known errors."], "members": [{"member": "AlI3", "note": "3d5/2 of I bonded to Al; its sort is unchecked against measurements", "r²SCAN": 626.55, "HSE06": 626.57, "RPBE": 626.48, "PBEsol": 626.56}, {"member": "GaI3", "note": "3d5/2 of I bonded to Ga; its sort is unchecked against measurements", "r²SCAN": 626.5, "HSE06": 626.51, "RPBE": 626.42, "PBEsol": 626.51}, {"member": "InI3", "note": "3d5/2 of I bonded to In; its sort is unchecked against measurements", "r²SCAN": 626.33, "HSE06": 626.35, "RPBE": 626.26, "PBEsol": 626.36}, {"member": "SbI3", "note": "3d5/2 of I bonded to Sb; its sort is unchecked against measurements", "r²SCAN": 626.12, "HSE06": 626.14, "RPBE": 626.06, "PBEsol": 626.15}], "agreement": {"margin": 0.1, "all methods": {"on_each_member's_sign": {"agree": 4, "disagree": 0}, "on_each_pair's_order": {"agree": 5, "disagree": 0, "too_close_to_tell": 1}}, "HSE06 against r²SCAN": {"on_each_member's_sign": {"agree": 4, "disagree": 0}, "on_each_pair's_order": {"agree": 5, "disagree": 0, "too_close_to_tell": 1}, "mean_difference": 0.0175, "mean_absolute_difference_as_percent_of_the_mean_size": 0.0, "mean_absolute_difference_in_changes_between_members_as_percent_of_their_mean_size": 2.1}, "RPBE against r²SCAN": {"on_each_member's_sign": {"agree": 4, "disagree": 0}, "on_each_pair's_order": {"agree": 5, "disagree": 0, "too_close_to_tell": 1}, "mean_difference": -0.07, "mean_absolute_difference_as_percent_of_the_mean_size": 0.0, "mean_absolute_difference_in_changes_between_members_as_percent_of_their_mean_size": 4.1}, "PBEsol against r²SCAN": {"on_each_member's_sign": {"agree": 4, "disagree": 0}, "on_each_pair's_order": {"agree": 5, "disagree": 0, "too_close_to_tell": 1}, "mean_difference": 0.02, "mean_absolute_difference_as_percent_of_the_mean_size": 0.0, "mean_absolute_difference_in_changes_between_members_as_percent_of_their_mean_size": 5.5}}}]}